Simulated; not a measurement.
{"formula": "Na6CdCl8", "space_group": "Fm-3m", "property": "point defect", "of": {"defect": "Li on Cd's site"}, "method": {"name": "DD-RSH-CAM supercell at one k-point, with the atoms held where r²SCAN left them after a search in PBEsol, and corrected for its size", "program": "VASP 6.6.1, with our DFT code for the band gap and the permittivities, and pydefect 0.10.1 for the correction", "known_error": "Four deep acceptors' levels were 0.4 to 1.2 eV deeper than measured."}, "notes": ["Charges from +1 to −1 were calculated, in a supercell of 60 atoms whose images lie 11.2 Å apart. There, at one mean-value k-point, away from Γ, VASP relaxed eleven defect structures with PBEsol, and then, with r²SCAN, the best at each charge that the defect held. A relaxation stops, often at its first step in the second functional, once it is predicted to gain under 4 meV more in the first or 8 meV in the second, and that gain is counted. One that runs out of steps may have up to 50 meV left. The size correction (after Kumagai and Oba) uses a static permittivity of 5.4.", "This Li has no valence electron left to give once the defect's charge is −1, so at +1 the further holes are on the host's atoms. Only the nearest neighbours are listed, so longer bonds may be left out.", "The remaining notes are on the crystal's structure and ground state.", "The gap of a halide in r²SCAN is typically 25 to 35% too narrow, by our tests."], "caution": "Some of these results are doubtful; see the notes after them.", "values": {"host_band_gap_eV": 8.1, "stable_charges": [1, 0, -1], "transition_levels": [{"charges": "+1/0", "above_valence_band_eV": 2.1, "below_conduction_band_eV": 5.99}, {"charges": "0/-1", "above_valence_band_eV": 2.18, "below_conduction_band_eV": 5.92}]}, "structure": {"cell": {"a": 11.217}, "sites": [["Na", "24d", 0, 0.25, 0.25], ["Cd", "4a", 0, 0, 0], ["Cl", "8c", 0.25, 0.25, 0.25], ["Cl", "24e", 0.2361, 0, 0]], "relaxed_in": "r²SCAN", "starting_structure": "a calculated one from the Materials Project"}, "ground_state": {"method": "r²SCAN", "program": "our DFT code", "energy_above_hull_meV_per_atom": 0, "magnetic_order": "none"}, "notes_on_the_results": {"notes": ["VASP then ran DD-RSH-CAM on three of the defect's structures and on the perfect cell, with the atoms held. Those are the states that were stable in r²SCAN or might become so, and the hybrid hasn't tested any other charge. The valence-band top is the perfect cell's highest level, moved by r²SCAN's step from its k-point to the true top, and the gap of 8.1 eV is DD-RSH-CAM's by our DFT code. DD-RSH-CAM's share of exact exchange falls from 100% at short range to 40% at long range, which is the inverse of the crystal's electronic permittivity, and is half way between at 0.4 Å.", "As the Fermi level rises through the gap, the defect's charge goes from +1 to 0, then −1. (+1/0) lies 2.10 eV above the valence-band top and 5.99 eV below the conduction-band bottom. (0/−1) lies 2.18 eV above the valence-band top and 5.92 eV below the conduction-band bottom.", "Counting from the valence-band top, the study from r²SCAN's energies, in HSE06's gap of 5.6 eV, has (+1/0) at 0.24 eV; (0/−1) at 0.90 eV. That puts (+1/0) 5.36 eV and (0/−1) 4.70 eV below HSE06's conduction-band bottom.", "At a charge of −1, it has 6 Cl at 2.63 to 2.67 Å, where Cd had 6 Cl at 2.65 Å. At a charge of 0, with one unpaired electron and 98% of the atoms' spin on two Cl, it has 6 Cl at 2.42 to 2.74 Å, where Cd had 6 Cl at 2.65 Å, and lies 0.5 Å off the site. At a charge of +1, it has 4 Cl at 2.30 to 2.63 Å, where Cd had 6 Cl at 2.65 Å (of which 2 Cl are now 2.91 to 2.97 Å away), and lies 0.8 Å off the site, and 2 Cl atoms have moved 0.8 to 0.9 Å off their sites, and two Cl have formed a bond of 2.00 Å.", "At a charge of +1, DD-RSH-CAM leaves a force of 1.2 eV/Å, net of any in the perfect cell, on an atom, so that state might gain up to some tenths of an eV by relaxing.", "The charge 0 is stable by only 0.04 eV, which is within this method's error, so it may not be stable at all. In the study in r²SCAN, the last hole at a charge of +1 is bound hardly more deeply, if at all, than one that traps itself in the perfect crystal, which gains 0.76 eV with its self-interaction avoided. So it may belong or pass to the host, and that charge may not be stable."]}, "run_times": {"this_property": ["Our DFT code, r²SCAN DFPT permittivity and Born charges with their ground state (15 atoms, 3×3×3 k-mesh, further k-points of its own for the field's response): 25 s on 4 vCPUs (AMD EPYC).", "Our DFT code, RPA@r²SCAN dielectric matrix at one q-point with its ground state (15 atoms, 1 k-point, 1,472 empty bands, 150 eV screening cutoff): 18 s on 16 vCPUs (AMD EPYC).", "Our DFT code, DD-RSH-CAM single point (15 atoms, 16 k-points): 18 s on 16 vCPUs (Intel Xeon).", "Our DFT code, r²SCAN single point (15 atoms, 3×3×3 k-mesh): 8 s on 4 vCPUs (AMD EPYC).", "Our DFT code, HSE06 single point (15 atoms, 16 k-points): 18 s on 16 vCPUs (AMD EPYC).", "Our DFT code, r²SCAN single point with band energies (15 atoms, 4×4×4 k-mesh, bands at 4 k-points): 8 s on 4 vCPUs (AMD EPYC).", "Our DFT code, r²SCAN DFPT Γ-point phonons, permittivity and Born charges with their ground state (15 atoms, 3×3×3 k-mesh, further k-points of its own for the field's response): 25 s on 16 vCPUs (AMD EPYC).", "pydefect, finite-size charge corrections, 13 runs: 2 to 3 s each on 4 vCPUs, summing to 31 s.", "Its runs, timed or not, include those on the perfect crystal, and the semilocal search for the defect's structures."]}}